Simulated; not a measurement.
{"formula": "TmCr4Al8", "space_group": "I4/mmm", "property": "plasma frequency and Fermi velocity", "method": {"name": "r²SCAN", "program": "Our DFT code and BoltzTraP2 26.3.1", "known_error": "In our tests on 28 metals, its plasma frequencies missed the measured ones by 13% in the median and were mostly too high, most of all in the magnets Fe and FeSn, at 1.7 and 2.6 times the measured."}, "notes": ["BoltzTraP2 interpolated the bands from 150 irreducible k-points. The sums over the Fermi surface are at 300 K, without spin–orbit coupling. The plasma frequency is Drude's, unscreened. All electrons are taken to have one mean free path λ, which isn't calculated. Correlations that make electrons heavier are left out.", "These are the figures of the magnetic order that is given, and can change much with that order.", "The remaining notes are on the crystal's structure and ground state.", "Tm is calculated as trivalent, with its 4f electrons held in the core, so their moment and levels are left out. Its PAW file is pslibrary's, regenerated with an added f projector that was set by agreement with VASP.", "r²SCAN puts the magnetic metals Cr, Fe and Co too low in energy beside many of their compounds, so one that has been made can seem unstable, most of all where that element is among its competing phases.", "r²SCAN can give a metal moments that are too large, or that the real one lacks, and can choose the wrong order."], "structure": {"cell": {"a": 8.976, "c": 5.179}, "sites": [["Tm", "2a", 0, 0, 0], ["Cr", "8f", 0.25, 0.25, 0.25], ["Al", "8i", 0.3479, 0, 0], ["Al", "8j", 0.2754, 0.5, 0]], "relaxed_in": "r²SCAN", "starting_structure": "a calculated one from the Materials Project"}, "values": {"plasma_frequency_eV": 2.17, "rms_fermi_velocity_1e5_m_per_s": 3.21, "resistivity_times_mean_free_path_1e-16_ohm_m2": 35.6, "lowest_plasma_frequency_eV": 1.56, "highest_plasma_frequency_eV": 2.42, "resistivity_times_mean_free_path_along_best_axis_1e-16_ohm_m2": 29.3, "resistivity_times_mean_free_path_along_worst_axis_1e-16_ohm_m2": 62.6}, "ground_state": {"method": "r²SCAN", "program": "our DFT code", "energy_above_hull_meV_per_atom": 2, "magnetic_order_without_4f_moments": "antiferromagnetic"}, "notes_on_the_results": {"notes": ["The plasma frequency is 2.42 eV in the ab plane and 1.56 along c, with a root mean square of 2.17. On their own k-mesh, these sums have 0.28 states per eV and atom at the Fermi level.", "The resistivity times λ is 29.3 × 10⁻¹⁶ Ω m² in the ab plane and 62.6 along c, with a harmonic mean of 35.6."]}, "run_times": {"this_property": ["Our DFT code, r²SCAN single point with band energies, 5 runs (26 atoms, 250 k-points, spin-polarised): from 32 s (bands at 30 k-points) to 91 s (bands at 320 k-points) on 16 vCPUs (AMD EPYC), summing to 5.5 min.", "BoltzTraP2, band interpolation and Boltzmann transport, 3 runs (26 atoms, 14 bands): from 3 s (30 irreducible k-points) to 4 s (150 irreducible k-points) on 4 vCPUs (AMD EPYC), summing to 10 s.", "Together these used 89 vCPU-minutes."]}}